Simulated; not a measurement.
{"formula": "MnRhIr2", "space_group": "P4/mmm", "property": "electric field gradients and quadrupole couplings", "method": {"name": "r²SCAN", "program": "dft", "known_error": "These runs use the DFT code's usual PAW data, as the ground state did."}, "notes": ["The gradients are for atoms at rest. Vzz is the tensor's principal value of largest size. A coupling is the size of eQVzz/h, for the isotope's tabulated quadrupole moment Q (Stone, IAEA, INDC(NDS)-0833, 2021).", "Spin–orbit coupling is left out, which can move the gradients at and beside Ir. In our tests it moved some heavy elements' by next to nothing, and Bi's in Bi₂Se₃ by over half.", "The remaining notes are on the crystal's structure and ground state.", "r²SCAN can give a metal moments that are too large, or that the real one lacks, and can choose the wrong order."], "caution": "Some of these results are doubtful; see the notes after them.", "values": {"sites": {"Mn": {"Vzz_1e21_V_per_m2": 1.17, "asymmetry": 0.99, "isotope": "55Mn", "quadrupole_coupling_size_MHz": 9.35, "highest_NQR_line_MHz": 2.48}, "Rh": {"Vzz_1e21_V_per_m2": -1.29, "asymmetry": 0.05}, "Ir": {"Vzz_1e21_V_per_m2": -4.1, "asymmetry": 0.53, "Vzz_axis": "at right angles to c", "isotope": "191Ir", "quadrupole_coupling_size_MHz": 80.8, "highest_NQR_line_MHz": 42.3}}}, "structure": {"cell": {"a": 3.812, "c": 3.81}, "sites": [["Mn", "1a", 0, 0, 0], ["Rh", "1c", 0.5, 0.5, 0], ["Ir", "2e", 0, 0.5, 0.5]], "relaxed_in": "r²SCAN", "starting_structure": "a calculated one from the Open Quantum Materials Database"}, "ground_state": {"method": "r²SCAN", "program": "dft", "energy_above_hull_meV_per_atom": 21, "magnetic_order": "antiferromagnetic"}, "notes_on_the_results": {"notes": ["By Löwdin's projections in the DFT code, Ir's d orbitals hold 7.96 electrons, and dxy + dx²−y² − (dxz + dyz)/2 − dz² is +0.10, with z along the axis of Vzz. These counts move charge from anions to cations, so they compare only between sites with like neighbours, and to about 0.03 electron. A positive imbalance makes Vzz more positive, but uneven p orbitals, which aren't counted, often outweigh it.", "The gradient at Ir is less sure than the known error says.", "At Mn and Rh, a coarser mesh of k-points may change the gradient by up to a quarter, or by 0.04 × 10²¹ V/m² where it is small.", "The gradients are those of the magnetic state, whose order, uneven filling of the orbitals or slight distortion can give a site a gradient or an asymmetry that the structure's symmetry forbids. Where it makes a site's atoms differ, the largest is given. Vzz runs from −4.10 to −1.21 at Ir. An NQR line leaves out the hyperfine field of that order, which would split it.", "Where the asymmetry is near 1, Vzz's sign and axis say little.", "The remaining notes are on the crystal's structure and ground state.", "In its magnetic order, a distortion strains the crystal by up to 0.3%, which is averaged out in the structure that is given."]}, "run_times": {"this_property": ["r²SCAN single point with electric field gradients (8 atoms, 3,564 k-points, spin-polarised): 2.2 min on 16 vCPUs (Intel Xeon).", "r²SCAN single point with electric field gradients on a coarser k-mesh as a check (8 atoms, 1,690 k-points, spin-polarised): 83 s on 16 vCPUs (Intel Xeon).", "r²SCAN single point (8 atoms, 1,960 k-points, spin-polarised): 45 s on 16 vCPUs (AMD EPYC).", "Together these used 70 vCPU-minutes."]}}